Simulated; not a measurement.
{"formula": "FeCo2GaN", "space_group": "P4/mmm", "property": "altermagnetism and spin splitting", "method": {"name": "r²SCAN", "program": "dft", "known_error": "Its classing of a given order agreed with a second analysis for all 137 antiferromagnets in our tests, so it is as sure as the calculated order and structure."}, "notes": ["The remaining notes are on the crystal's structure and ground state.", "r²SCAN can give a metal moments that are too large, or that the real one lacks, and can choose the wrong order.", "r²SCAN puts the magnetic metals Cr, Fe and Co too low in energy beside many of their compounds, so this crystal's energy above the hull may be too high."], "caution": "The crystal's structure or ground state is in some doubt; see the notes after the results.", "structure": {"cell": {"a": 3.721, "c": 3.787}, "sites": [["Fe", "1a", 0, 0, 0], ["Co", "2e", 0, 0.5, 0.5], ["Ga", "1c", 0.5, 0.5, 0], ["N", "1b", 0, 0, 0.5]], "relaxed_in": "r²SCAN", "starting_structure": "a calculated one from the Alexandria database"}, "values": {"is_altermagnet": false, "largest_spin_moment_within_a_sphere_μB": 2.13}, "ground_state": {"method": "r²SCAN", "program": "dft", "energy_above_hull_meV_per_atom": 269, "magnetic_order": "antiferromagnetic"}, "notes_on_the_results": {"notes": ["In the calculated order, spins are parallel out to 2.63 Å, and opposed in half of the Co–Fe pairs at 2.65 Å and in none of the Co–Co pairs at 3.72 Å. The real crystal's pattern can be another.", "It isn't an altermagnet, since a translation takes one spin's atoms to the other's, which makes the two spins' bands the same at every k-point. None of the orders that were searched is one.", "The remaining notes are on the crystal's structure and ground state.", "In its magnetic order, a distortion shifts atoms by up to 0.03 Å, which is averaged out in the structure that is given."]}}